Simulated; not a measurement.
{"formula": "BaWO4", "space_group": "I4_1/amd", "property": "refractive index and optical absorption", "method": {"name": "r²SCAN by independent particles, moved to HSE06's gap, without excitons, local fields, phonons or spin–orbit coupling", "program": "our DFT code", "known_error": "In our tests on 54 crystals with direct gaps over 1.2 eV, it missed the refractive index measured below the gap by 3% on average, while Abbe numbers were about a quarter too high, and absorption near the edge was often only half the measured."}, "notes": ["If p, d or f levels of W form a band edge, spin–orbit coupling mixes them, which can brighten a weak or forbidden transition, though not one that parity forbids, and can shrink the spread between polarisations.", "The onsets share the error of HSE06's gap. In our tests on 35 oxides of early transition metals to which it gave over 4 eV, HSE06's gap was always wider than the measured one, mostly an edge of absorption, by 1.0 eV on average.", "The remaining notes are on the crystal's structure and ground state.", "In a wide-gap oxide of Ti, V, Nb, Ta, Mo or W, the gap in r²SCAN is typically 0 to 15% below the measured edge of absorption, by our tests."], "values": {"refractive_index_at_long_wavelengths": 1.78, "electronic_permittivity": 3.18, "refractive_index_at_589_nm": 1.81, "refractive_index_at_589_nm_by_polarisation": {"across c": 1.78, "along c": 1.87}, "birefringence_at_long_wavelengths": 0.078, "birefringence_at_589_nm": 0.083, "abbe_number": 42, "onset_of_direct_absorption_at_1_per_μm_eV": 6.24, "onset_above_band_gap_eV": 0.14, "onset_of_direct_absorption_at_10_per_μm_eV": 6.64, "direct_absorption_at_589_nm_per_μm": 0, "efficiency_of_an_ideal_solar_cell_0.5_μm_thick_by_direct_absorption_percent": 0.0}, "measured": ["Measured on BaWO4 (I41/a): refractive index 1.84.", "Measured on BaWO4 (tetragonal, I41/a): refractive index 1.8426 (single crystal, at 589 nm, in the basal plane, 298 K).", "Measured on BaWO4 (tetragonal, I41/a): refractive index 1.8405 (single crystal, at 589 nm, along c, 298 K)."], "structure": {"origin_choice": 2, "cell": {"a": 8.028, "c": 7.179}, "sites": [["Ba", "4a", 0, 0.75, 0.125], ["W", "4b", 0, 0.25, 0.375], ["O", "16h", 0, 0.0748, 0.2231]], "relaxed_in": "r²SCAN", "starting_structure": "a calculated one from the Materials Project"}, "ground_state": {"method": "r²SCAN", "program": "our DFT code", "energy_above_hull_meV_per_atom": 42, "magnetic_order": "none"}, "repeats": [{"of": "an absorption spectrum", "report": ["Optical spectrum by independent particles, in VASP with r²SCAN, on the structure that r²SCAN relaxed in our DFT code, without excitons, local fields, phonons or spin–orbit coupling. It takes from our DFT code what the highest bands add to ε₁. VASP's own direct gap at our DFT code's k-point is 5.04 eV, against 5.05 in our DFT code. VASP's spectrum is moved to the first run's gaps in HSE06, which weren't repeated here.", "It gives: Kane energy of the transition across the least direct gap, 0.00 eV; photon energy at which absorption reaches 1 per μm, 6.26 eV; height of the onset of absorption above the band gap, 0.17 eV; absorption coefficient at 589 nm, 0.00 per μm; spread of the onset of absorption between polarisations, 0.13 eV; refractive index at 589 nm, 1.81; birefringence at 589 nm, 0.082; electronic permittivity by independent particles, 3.20; Abbe number, 42.4; long-wave birefringence by independent particles, 0.078; limiting solar efficiency of a film 500 nm thick, 0.0%."]}], "notes_on_the_results": {"notes": ["Every transition is moved up by 1.07 eV, which makes the least direct gap 6.12 eV, as in HSE06. The band gap in HSE06 is 6.09 eV, and without phonons nothing is absorbed between the two.", "The transition across r²SCAN's least direct gap, at Γ, is forbidden or nearly so: its Kane energy 2|p|²/m is under 0.01 eV. The first transition at that point whose mean Kane energy is 1 eV or more lies 0.11 eV higher.", "Some polarisation reaches 1 per μm at 6.23 eV, and at 6.36 eV all of them do, a spread of 0.13 eV. By axis, it is first reached at 6.23 eV across c and 6.36 eV along c.", "Up to 13 eV, the mean ε₂, smoothed by 0.1 eV, has peaks of 6.9 at 7.1 eV, 5.7 at 9.9 eV and 5.1 at 11.1 eV.", "The remaining notes are on the crystal's structure and ground state.", "The crystal lies 42 meV per atom above another structure of this formula, one from the Materials Project in space group I4_1/a."]}, "run_times": {"this_property": ["Our DFT code, HSE06 single point with band energies (12 atoms, 3×3×3 k-mesh, bands at 4 k-points): 17 s on 16 vCPUs (AMD EPYC).", "Our DFT code, r²SCAN single point with independent-particle optics, 2 runs (12 atoms, 72 k-points): 9 s (1 k-point for the optics, 48 empty bands) and 2.2 min (66 empty bands, k·p interpolation between the k-points) on 4 vCPUs (AMD EPYC).", "Together these used 14 vCPU-minutes."]}}